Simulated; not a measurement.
{"formula": "WCrSi2", "space_group": "P4mm", "property": "relaxed structure and formation energy", "method": {"name": "r²SCAN", "program": "our DFT code", "known_error": "On alloys and other crystals with few anions or none in our tests, it missed measured formation enthalpies by 0.05 eV per atom and volumes by 1.5% on average. Its competing phases and elements may have used any of our builds. Put on one zero, their energies agreed within 0.13 meV per atom in nine of ten, but about one magnetic run in fifty ended in another state."}, "notes": ["A learned potential took the relaxation's first steps, and DFT finished it. No distortion of lower symmetry was looked for, except any that an order of spins or orbitals brings, so the crystal may be unstable against one.", "The values with spin–orbit coupling rest on a further run, with no atom moved. All the others leave it out. In our tests on six compounds, our DFT code and VASP differed by 0.01 eV per atom on average in the coupling's effect on the formation energy.", "The hull is built from a list of measured and predicted phases of these elements, in the same method. Most of those were relaxed by a learned potential and then loosely by DFT, which in a few left the potential's cell as it was.", "In our tests the cohesive energies of 22 transition metals missed by 0.4 eV per atom on average, and a compound carries its elements' errors in proportion.", "The states at the Fermi level are averaged over about 0.1 eV.", "A label such as Si1 counts that element's sites, in the structure's order.", "The formation energy is relative to bcc W, antiferromagnetic bcc Cr and diamond Si.", "Our list of phases has no other structure of this formula, so none was compared.", "r²SCAN puts the magnetic metals Cr, Fe and Co too low in energy beside many of their compounds, so one that has been made can seem unstable, most of all where that element is among its competing phases. In our tests, the formation energies of CoSb, Co₂P, Zr₂Co, HfCo₂, FeGe, FeSi and Cr₃Si lay about 0.1 to 0.2 eV per atom above measured ones, but those of Pt's alloys with Cr or Fe (CrPt₃, FePt, FePt₃ and Fe₃Pt) lay about as far below."], "values": {"formation_energy_eV_per_atom": -0.165, "energy_above_hull_meV_per_atom": 86, "cohesive_energy_eV_per_atom": 5.36, "band_gap_eV": 0.0, "states_at_fermi_level_per_eV_per_atom": 0.28, "unenhanced_sommerfeld_coefficient_mJ_per_K2_per_mol_of_atoms": 0.65, "density_g_per_cm3": 9.47, "volume_Å3_per_atom": 12.8, "magnetic_order": "none", "formation_energy_with_spin_orbit_eV_per_atom": -0.153, "band_gap_with_spin_orbit_eV": 0.0, "states_at_fermi_level_with_spin_orbit_per_eV_per_atom": 0.27, "dimensions_of_bonding": 3, "is_polar": true, "nearest_neighbours_Å": {"Cr–Si": 2.46, "W–Si": 2.55}, "neighbours": {"W": "6 Si (4 at 2.55, 1 at 2.67 and 1 at 2.68 Å), 4 Cr at 2.68 Å and 4 W at 3.09 Å", "Cr": "6 Si (4 at 2.46, 1 at 2.50 and 1 at 2.86 Å) and 4 W at 2.68 Å", "Si1": "4 Cr at 2.46 Å, 4 Si at 2.58 Å and 2 W at 2.67 and 2.68 Å", "Si2": "2 Cr at 2.50 and 2.86 Å, 4 W at 2.55 Å and 4 Si at 2.58 Å"}, "shortest_distances_of_other_pairs_Å": {"Cr–Cr": 3.09}, "lowest_mixture_of_other_formulas": [{"formula": "W3Si4", "space_group": "I4/mmm", "share_of_atoms": 0.525, "formation_energy_eV_per_atom": -0.27, "structure_is_from": "Alexandria"}, {"formula": "Cr5Si3", "space_group": "P6_3/mcm", "share_of_atoms": 0.4, "formation_energy_eV_per_atom": -0.216, "structure_is_by_analogy": true}, {"formula": "WSi2", "space_group": "I4/mmm", "share_of_atoms": 0.075, "formation_energy_eV_per_atom": -0.312, "structure_is_from": "the Materials Project"}], "energy_above_that_mixture_meV_per_atom": 86}, "structure": {"cell": {"a": 3.091, "c": 5.358}, "sites": [["W", "1a", 0, 0, 0], ["Cr", "1b", 0.5, 0.5, 0.289], ["Si", "1a", 0, 0, 0.5009], ["Si", "1b", 0.5, 0.5, 0.7554]], "relaxed_in": "r²SCAN", "before_relaxation": {"source": "a calculated one from the Alexandria database", "space_group": "P4mm", "cell": {"a": 3.108, "c": 5.415}, "sites": [["W", "1a", 0, 0, 0], ["Cr", "1b", 0.5, 0.5, 0.291], ["Si", "1a", 0, 0, 0.5009], ["Si", "1b", 0.5, 0.5, 0.7562]]}}, "notes_on_the_results": {"notes": ["The Cr₅Si₃ in the mixture lies 29 meV per atom below a measured form, which is in space group I4/mcm (COD 1527284).", "No lower state came from starting with parallel or opposed spins.", "Its electrons could fill whole bands, but these overlap the next by at least 0.71 eV."]}, "run_times": {"relaxation_and_ground_state": ["The learned potential PET-OMat, first guess at the structure, which DFT may not use (4 atoms): 10 s on 4 vCPUs (AMD EPYC).", "Our DFT code, r²SCAN single point, 16 runs: from 6 s (4 atoms, 640 k-points, light settings) to 29 s (8 atoms, 256 k-points, spin-polarised, light settings) on 4 vCPUs (Intel Xeon), summing to 4.2 min.", "Our DFT code, r²SCAN relaxation (4 atoms, 720 k-points, 5 steps): 16 s on 4 vCPUs (Intel Xeon).", "Our DFT code, r²SCAN relaxation (4 atoms, 4,050 k-points, 5 steps): 14 s on 16 vCPUs (Intel Xeon).", "Our DFT code, r²SCAN single point with band energies (4 atoms, 810 k-points, bands at 364 k-points): 15 s on 4 vCPUs (Intel Xeon).", "Our DFT code, r²SCAN single point with density of states (4 atoms, 2,744 k-points): 18 s on 4 vCPUs (Intel Xeon).", "Our DFT code, r²SCAN+SOC single point with density of states (4 atoms, 2,744 k-points): 17 s on 16 vCPUs (Intel Xeon).", "Together these used 29 vCPU-minutes."]}}